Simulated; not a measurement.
{"formula": "Cs2Li2PuTe4", "space_group": "C2/m", "property": "magnetic ordering temperature, exchange couplings and magnons", "method": {"name": "r²SCAN linear response, with a classical Monte Carlo", "program": "The DFT code and UppASD 6.0.2", "known_error": "Our tests had too few crystals with such spins to give its error."}, "notes": ["These values belong to the calculated collinear order, which may well not be the real one, and another order would have others.", "The spins are turned slightly, with all the electrons free to relax, and the energy is mapped on E = −Σ J e·e over pairs of unit vectors, so a positive J favours parallel spins.", "The response is on a k-mesh of 60 points, with 192 empty bands and a smearing of 0.05 eV.", "The Curie–Weiss temperature is much rougher than an ordering temperature, and can have the wrong sign where couplings compete.", "With the same couplings, quantum spins S would have mean-field and Curie–Weiss temperatures (S + 1)/S times as large as these classical ones.", "The remaining notes are on the crystal's structure and ground state.", "A partly filled 5f shell has several states in r²SCAN, and a calculation can end in one that is up to 0.1 eV per atom above the lowest, with another gap and another ranking of the magnetic orders.", "r²SCAN+rVV10 can choose the wrong magnetic order, or give one to a crystal that really has none."], "caution": "Some of these results are doubtful; see the notes after them.", "values": {"neel_temperature_K": null}, "structure": {"cell": {"a": 16.695, "b": 4.625, "c": 8.696, "beta": 108.82}, "sites": [["Cs", "4i", 0.1366, 0, 0.5643], ["Li", "4i", 0.32, 0, 0.0152], ["Pu", "2a", 0, 0, 0], ["Te", "4i", 0.1918, 0, 0.1642], ["Te", "4i", 0.4848, 0, 0.2265]], "relaxed_in": "r²SCAN+rVV10", "starting_structure": "a calculated one from the Alexandria database"}, "ground_state": {"method": "r²SCAN+rVV10", "program": "dft", "energy_above_hull_meV_per_atom": 6, "magnetic_order": "antiferromagnetic"}, "notes_on_the_results": {"notes": ["Because of the f moments of Pu, none of the figures below is given as a value.", "In this calculation it is an insulator, with a gap of 0.47 eV. That is judged on a k-mesh, between whose points so narrow a gap may close. Its spins are Pu 4.08 μB, with what they induce around them. Spin–orbit coupling is left out, and the functional describes the f moments of Pu badly, so what follows may be far from the truth.", "The chief couplings in meV, each with the first atom's number of such neighbours and how their spins lie: Pu–Pu +1.13 (2 at 4.62 Å, opposed), −0.44 (2 at 8.66 Å, opposed), −0.17 (2 at 8.66 Å, parallel), −0.93 (2 at 8.70 Å, opposed), −1.12 (2 at 9.25 Å, parallel), −0.20 (4 at 9.85 Å, parallel).", "All of one atom's couplings add up to: Pu −2.38 meV. In such a sum each counts as positive where it favours this order. The model fades them out between 7 and 14 Å, and each sum is of the faded ones, though the chief couplings are given whole. Pairs that the crystal's symmetry relates have different couplings in this order, which no Heisenberg model on a rigid lattice would give. The couplings are therefore averaged, and then add up to: Pu −2.86 meV. In the model, parallel spins lie 0.11 meV per spin below this order, with the structure held.", "Cooled in UppASD, the model ends in a spiral or canted state, 3.8 meV per spin below this order. In that state the Pu–Pu pairs at 4.62 Å that are opposed in this order have a mean cosine of +0.38, and the Pu–Pu pairs at 9.25 Å that are parallel in this order have a mean cosine of −0.71. That is for the averaged couplings. With those that were calculated, a small turn lowers this order's energy markedly, so a canted state or another order may lie lower.", "In a classical Monte Carlo (UppASD) the cooled state orders at 12 K, against 19 K in mean field. That state isn't the collinear order that was calculated. Couplings from small turns may not hold so far from the calculated order, so they suggest only that turning some spins would lower it. The order's stiffness depends on distant couplings, which fade out of the model between 7 and 14 Å, so the Monte Carlo's figure is rough. The Curie–Weiss temperature is −10 K for these classical spins.", "In our tests this response put near neighbours' couplings up to about 4 meV too far in favour of the order that it started from. With couplings as weak as these, that can decide whether the order is stable, and raise its temperature and its magnons' energies and speeds.", "The remaining notes are on the crystal's structure and ground state.", "The ground state's moments on plutonium are the spins alone, without the orbital moments that spin–orbit coupling brings. The real moments on plutonium, and their order, may be quite different, or they may vanish.", "In r²SCAN+rVV10, a gap as narrow as this crystal's is often half the real one, or less."]}, "run_times": {"this_property": ["r²SCAN single point (18 atoms, 36 k-points, spin-polarised, light settings): 17 s on 16 vCPUs (AMD EPYC).", "r²SCAN single point with exchange couplings (18 atoms, 60 k-points, spin-polarised): 12 min on 32 vCPUs (Intel Xeon).", "UppASD, classical Heisenberg Monte Carlo temperature scan with the model's ground state (2 spins and 32 couplings per cell, supercells of some thousands of spins): 30 s on 16 vCPUs (AMD EPYC).", "Together these used 6.4 vCPU-hours."]}}